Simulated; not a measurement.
{"formula": "Fr4PoS", "space_group": "P4/mmm", "property": "refractive index and optical absorption", "method": {"name": "r²SCAN with spin–orbit coupling, by independent particles, with the shift that would give HSE06's gap without the coupling, and without excitons, local fields or phonons", "program": "dft", "known_error": "In our tests it missed 15 measured gaps of compounds of Tl, Pb or Bi by 0.4 eV on average, mostly too low, and eight refractive indices were 4% too high."}, "notes": ["Each transition is smeared by 0.1 eV, which limits how well an onset is placed.", "The remaining notes are on the crystal's structure and ground state.", "Nearly all the compounds of Fr and Po from which the hull is built are copies of like elements' compounds, so a missing competing phase is likelier than usual.", "Without spin–orbit coupling, the gap in r²SCAN+rVV10 of a compound of Pb, Bi or Po can be far wider than the real one, as it is in PbTe and Bi₂Te₃.", "With spin–orbit coupling a gap in r²SCAN+rVV10 is usually too narrow, so it needn't be nearer the real one than the gap without."], "caution": "Some of these results are doubtful; see the notes after them.", "structure": {"cell": {"a": 6.067, "c": 8.925}, "sites": [["Fr", "4i", 0, 0.5, 0.2737], ["Po", "1a", 0, 0, 0], ["S", "1d", 0.5, 0.5, 0.5]], "relaxed_in": "r²SCAN+rVV10", "starting_structure": "a guess, made by putting other elements into another crystal's structure, with its cell estimated from like compounds, by learned potentials and a fit to DFT's volumes"}, "values": {"refractive_index_at_long_wavelengths": 2.06, "electronic_permittivity": 4.25, "refractive_index_at_589_nm": 2.31, "refractive_index_at_589_nm_by_polarisation": {"across c": 2.28, "along c": 2.39}, "birefringence_at_long_wavelengths": 0.031, "birefringence_at_589_nm": 0.114, "abbe_number": null, "onset_of_direct_absorption_at_1_per_μm_eV": 1.8, "onset_above_band_gap_eV": 0.29, "onset_of_direct_absorption_at_10_per_μm_eV": 2.69, "direct_absorption_at_589_nm_per_μm": 2.3, "efficiency_of_an_ideal_solar_cell_0.5_μm_thick_by_direct_absorption_percent": 24.0}, "ground_state": {"method": "r²SCAN+rVV10", "program": "dft", "energy_above_hull_meV_per_atom": 44, "magnetic_order": "none"}, "notes_on_the_results": {"notes": ["Every transition is moved up by 0.36 eV, which without the coupling would make the least direct gap 1.84 eV, as in HSE06. The coupling narrows r²SCAN's least direct gap by 0.34 eV, to 1.14 eV, which the shift makes 1.50 eV. It narrows r²SCAN's band gap by 0.34 eV, and the same change turns the 1.84 eV in HSE06 into 1.50 eV.", "The absorption at 589 nm is rough: near that height above the edge, a sum on this k-mesh without the coupling is up to 100% off the converged absorption. The absorption that is given below without the coupling is the converged one.", "Some polarisation reaches 1 per μm at 1.69 eV, and at 1.83 eV all of them do, a spread of 0.13 eV. By axis, it is first reached at 1.69 eV across c and 1.83 eV along c.", "Up to 9 eV, the mean ε₂, smoothed by 0.1 eV, has peaks of 3.2 at 2.9 eV, 4.2 at 4.2 eV and 4.6 at 4.8 eV.", "Light of 589 nm lies above the direct gap, so the index there is the real part of a complex one, which we haven't tested and which can change fast with the wavelength. The mean index rises by 0.1730 from 656 to 486 nm, for an Abbe number of 7.6, which doesn't count, since the crystal absorbs at or near those wavelengths.", "Sunlight (AM1.5G) offers 28.9 mA/cm² above the band gap of 1.50 eV, of which a film 500 nm thick on a mirror, with no reflection at its front, absorbs 21.8. With only the radiative loss of a perfect absorber with that gap, a film's efficiency would be 24.0%.", "Without the coupling, by the same functional and shift, absorption would reach 1 per μm at 2.41 eV, which is 0.57 eV above its band gap of 1.84 eV; at 589 nm the absorption would be 0.28 per μm and the index 2.21; a film's efficiency would be 13.7%."]}, "run_times": {"this_property": ["r²SCAN single point, 2 runs (6 atoms): 8 s (36 k-points) and 17 s (108 k-points) on 4 vCPUs (Intel Xeon).", "r²SCAN single point with band energies, 2 runs (6 atoms, 36 k-points): 14 s (bands at 9 k-points) and 17 s (bands at 42 k-points) on 4 vCPUs (Intel Xeon).", "HSE06 single point with band energies (6 atoms, 75 k-points, bands at 6 k-points): 31 s on 32 vCPUs (Intel Xeon).", "r²SCAN+SOC single point with band energies (6 atoms, 36 k-points, with a search for the band edges over many further k-points): 3.6 min on 16 vCPUs (Intel Xeon).", "r²SCAN+SOC single point with independent-particle optics (6 atoms, 64 k-points, 4,096-point k-mesh for the optics, 106 empty bands): 39 min on 32 vCPUs (Intel Xeon).", "r²SCAN single point with independent-particle optics (6 atoms, 64 k-points, 4,096-point k-mesh for the optics, 53 empty bands): 3.2 min on 16 vCPUs (Intel Xeon).", "r²SCAN single point with independent-particle optics (6 atoms, 64 k-points, 53 empty bands, k·p interpolation between the k-points): 2.7 min on 4 vCPUs (Intel Xeon).", "Together these used 23 vCPU-hours."]}}